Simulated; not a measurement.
{"title": "First ligand exchange, on amorphous SiO₂ with 4.1 OH per nm²: WF₆ binds at O–H and loses F as HF", "sort": "first ligand exchange", "process": "Steps of this sort occur in a precursor's half-cycle of atomic layer deposition. These molecules and this surface are one of many combinations that were calculated for comparison, and need not be a working process.", "equation": "O–H* + WF₆ → O–WF₅* + HF", "notation": "A star marks what is bound to the surface.", "surface": "amorphous SiO₂ with 4.1 OH per nm²", "molecules": ["WF₆, tungsten hexafluoride", "HF, hydrogen fluoride"], "series": [{"series": "on several surfaces: WF₆ binds at X–H and loses F as HF", "what_changes": "the surface", "here": "amorphous SiO₂ with 4.1 OH per nm²"}, {"series": "on amorphous SiO₂ with 4.1 OH per nm²: WF₆ loses one F after another, the first as it arrives from the gas", "what_changes": "the number of ligands already lost", "here": 0}], "method": {"slab": "The slab was cut from a glass that the learned potential PET-MAD-S 1.6 quenched from the melt, and that r²SCAN+rVV10 relaxed to zero stress. Its lower part is held, and the cut bonds there are capped with H or OH. That potential chose which silanols to condense, and annealed the top, and r²SCAN+rVV10 then chose among several forms. This is one patch of 1.5 nm² of one glass, whose sites differ from each other and from other patches'. It has strained small rings, and hollows about 5 Å deep. For this record DFT relaxed all but the 34 held atoms of the slab's 101 (Si₂₉H₁₂O₆₀), in a periodic cell of 12.05 by 12.04 Å at 91° (1.45 nm²) that is 27.5 Å high. Any DFT that went into making the slab beforehand, as for its lattice constants, was done in our DFT code, another plane-wave PAW code.", "dft": "Plane-wave PAW DFT in VASP 6.6.1, with a cutoff of 500 eV, the Γ point alone, Gaussian smearing of 0.01 eV and a dipole correction. Each gas is one molecule in a box, at the same cutoff. The PAW datasets are VASP's F_GW_new, H_GW, O_GW_new, Si and W_sv_GW, whose projectors are applied in real space on slabs. Structures were converged on r²SCAN+rVV10's own forces, to 0.03 eV/Å unless a doubt says otherwise, by our optimiser, in which a learned potential only chooses the next point. Each energy is then a single point from a fresh start, with its total moment held at a whole number. Where a closed shell on a slab had orbitals that polarise easily, or a narrow gap, a start with opposed moments was tried too, and a triplet if that won, if the gap was narrow or, in r²SCAN+rVV10, if one atom had filled and empty levels close together. A molecule with a small gap was tried at other total moments. Other methods began from r²SCAN+rVV10's moments, and on a slab kept an open shell's total. The lowest state is given, and that search can miss a lower one. The values in HSE06-D3(BJ), rev-vdW-DF2 and RPBE are such single points on r²SCAN+rVV10's structures, and not those methods' own minima or saddles. RPBE has no dispersion term, so can put a state that dispersion binds, as it does a large adsorbed molecule, far too high. Short launches in RPBE start each run, seed its spins, and print the charges of r²SCAN+rVV10's orbitals, which they then hold still. Their energies and forces, of which VASP can warn, aren't used.", "search": "Paths were searched with the potential PET-MAD (PET-MAD-S 1.6, learned from r²SCAN without spin), with D3(BJ) added. From 24 choices of reacting atoms it relaxed 223 poses with the bonds half made, tried to climb from 33 of them to saddles, and drove the bonds from 20 other starts, and found 51 paths, repeats included. The choices were of these sorts: at an OH bonded to one Si, with that group's own hydrogen; at an OH bonded to one Si, with the proton of a neighbour, an OH bonded to one Si; at an OH bonded to one Si, with that group's own hydrogen, from a start that also touches an OH bonded to one Si. A second learned potential made 192 further searches for saddles and relaxed 200 poses of the adsorbed gas. The path that is given began as the second potential's proposal. 10 of the lowest paths were then tried in DFT. The record gives one that runs downhill from the gas if there is one, and otherwise the lowest, preferring those without side reactions. Each saddle has a negative curvature in DFT, and was followed down on both sides. A lower path, or another reaction altogether, may exist. Any barrier between the gas and the path's start wasn't searched for in DFT.", "clusters": "A value “on a cluster” is the slab's in HSE06-D3(BJ), plus the named method's less HSE06-D3(BJ)'s on H8F6O2Si2W, which is cut from each structure around the reacting atoms, with H on its 6 cut bonds. A gas is its own cluster. Those runs are PySCF's, all-electron and scalar-relativistic (X2C), with density fitting and no counterpoise correction. The functionals are in x2c-TZVPPall with added diffuse functions, and the VV10 and rVV10 terms are evaluated on densities that were converged without them. Whatever the cluster leaves out, such as most of a molecule's binding by dispersion, stays the hybrid's. As a test of the cut, the change from r²SCAN+rVV10 to HSE06-D3(BJ) in the barrier differs by 0.07 eV between cluster and slab, or 13% of that value. In six other cases, ωB97M-V's values on a cluster lay a mean 0.07 eV (6%) from its values on the whole slab in our DFT code, mostly binding more, and 0.19 eV (25%) for one adsorption.", "zero_point_terms": "They are harmonic, from the vibrations of 13 atoms at and around the reacting bonds, with all the others held. Each is for r²SCAN+rVV10's own states, and needn't suit a method whose value is between others. DFT's are from central differences of 0.03 Å, which soften the turning of an X–H, so that a free H₂'s or HF's reads up to about 200i cm⁻¹. "}, "known_errors": ["This sort of step missed our check against measurements. Against 4 measured apparent activation energies, of silanes with silica's OH and of water with Al–CH₃, with zero-point terms added, r²SCAN+rVV10 was off by 0.27 eV on average (31% of their mean size), and too low in 2. On the same structures the error was 0.26 eV (30%) in HSE06-D3(BJ), 0.28 eV (33%) in rev-vdW-DF2, 0.48 eV (56%) in RPBE. Of 5 differences over 0.3 eV between those cases, r²SCAN+rVV10 had the right sign in 3, and was off by 0.45 eV (55%) on average. One reference was measured in supercritical CO₂, and one is our slope through two measured rates. No barrier of a metal precursor, or on a nitride, was checked. As a rough test of energies, one molecule's ligand exchanges in r²SCAN+rVV10 released this share of a whole cycle's measured heat, which includes the film's condensation: 72% for Al₂O₃. These checks, and any counts of repeated searches, are from calculations in our DFT code, another code. On our DFT code's structures for 81 cases, VASP's barriers and energies differed from that code's by a mean 0.016 eV in r²SCAN+rVV10 (1.4% of their mean size), by 0.009 eV or less in HSE06-D3(BJ) and RPBE (under 1%), and by 0.031 eV in rev-vdW-DF2 (3%). In the 38 quickest of 64 cases that were repeated whole, r²SCAN+rVV10's values differed by a median 0.013 eV (1%). But three of those searches ended with another path or site, and had values up to fourfold, or 1.5 eV, apart.", "In 97 random steps of this kind, searched with one potential, a second search with twice the tries found a path more than 0.1 eV lower, or one with no barrier, in 16, where barriers averaged 0.9 eV. Three slower ones hadn't ended, and neither search can find a mechanism that wasn't among its routes.", "In our DFT code, a finer k-mesh moved barriers and reaction energies by under 0.01 eV on average (under 1%), and by 0.17 eV at most.", "Energies are electronic ones, extrapolated to no smearing, with no zero-point, thermal or entropy terms and no spin–orbit coupling. They hold for this slab and coverage, and the slab's size wasn't varied for this case."], "reacting_bonds": {"site_and_mechanism": "at an OH bonded to one Si, with the proton of a neighbour, an OH bonded to one Si", "bonds_to_form": ["H97–F104", "W102–O98"], "bonds_to_break": ["O96–H97"], "pairs_that_the_search_drew_together": ["H99–O96"], "bonds_free_to_break_or_stay": ["W102–F104", "O98–H99"]}, "outcome": "Two saddles were found on the path. The path's largest rise is from the adsorbed complex to the products apart.", "values": [{"quantity": "barrier", "definition": "The energy of saddle 2 less that of the adsorbed complex. It's the path's largest rise from a minimum to a later saddle. The path itself starts 0.25 eV above the latter, and no barrier between those two was calculated. In HSE06-D3(BJ), rev-vdW-DF2, RPBE and ωB97M-V on a cluster, another of the path's saddles or minima gives a larger value, which is the one given.", "eV": {"r²SCAN+rVV10": 0.54, "HSE06-D3(BJ)": 0.75, "rev-vdW-DF2": 0.65, "RPBE": 0.86, "ωB97M-V on a cluster": 0.71}, "agreement": "The slab's 3 methods with dispersion span 0.21 eV, or 39% of r²SCAN+rVV10's value.", "zero_point_term_to_add_eV": {"r²SCAN+rVV10": -0.01}}, {"quantity": "saddle's energy from the gas", "definition": "The energy of saddle 2 less that of the reactants apart. It's negative where the saddle lies below the gas's level. In HSE06-D3(BJ), rev-vdW-DF2, RPBE and ωB97M-V on a cluster, another of the path's saddles or minima gives a larger value, which is the one given.", "eV": {"r²SCAN+rVV10": -0.03, "HSE06-D3(BJ)": 0.1, "rev-vdW-DF2": 0.18, "RPBE": 1.08, "ωB97M-V on a cluster": 0.07}, "agreement": "The slab's 3 methods with dispersion lie on both sides of zero, and span 0.21 eV. ωB97M-V on a cluster has the opposite sign to r²SCAN+rVV10.", "zero_point_term_to_add_eV": {"r²SCAN+rVV10": -0.01}}, {"quantity": "reverse barrier", "definition": "The energy of saddle 2 less that of the path's end. It's the largest such rise on the way back from the path's end. In HSE06-D3(BJ), rev-vdW-DF2, RPBE and ωB97M-V on a cluster, another of the path's saddles or minima gives a larger value, which is the one given.", "eV": {"r²SCAN+rVV10": 0.37, "HSE06-D3(BJ)": 0.51, "rev-vdW-DF2": 0.46, "RPBE": 0.82, "ωB97M-V on a cluster": 0.48}, "agreement": "The slab's 3 methods with dispersion span 0.14 eV, or 38% of r²SCAN+rVV10's value.", "zero_point_term_to_add_eV": {"r²SCAN+rVV10": 0.02}}, {"quantity": "largest rise", "definition": "Each method's own largest rise from one state to a later one, between the reactants and the products, among the states that it calculated. In r²SCAN+rVV10 it's from the adsorbed complex to the products apart.", "eV": {"r²SCAN+rVV10": 0.71, "HSE06-D3(BJ)": 0.75, "rev-vdW-DF2": 0.66, "RPBE": 1.08, "ωB97M-V on a cluster": 0.71}, "agreement": "The slab's 3 methods with dispersion span 0.09 eV, or 13% of r²SCAN+rVV10's value.", "zero_point_term_to_add_eV": {"r²SCAN+rVV10": -0.1}}, {"quantity": "adsorption energy", "definition": "The energy of the adsorbed complex less that of the reactants apart. It's negative where the gas binds, before it reacts. Only places near the reacting sites were searched.", "eV": {"r²SCAN+rVV10": -0.57, "HSE06-D3(BJ)": -0.65, "rev-vdW-DF2": -0.47, "RPBE": 0.22, "ωB97M-V on a cluster": -0.63}, "agreement": "The slab's 3 methods with dispersion agree on the sign, and span 0.18 eV, or 32% of r²SCAN+rVV10's value. RPBE, without dispersion, has the opposite sign to r²SCAN+rVV10.", "zero_point_term_to_add_eV": {"r²SCAN+rVV10": 0.0}}, {"quantity": "reaction energy", "definition": "The energy of the products apart less that of the reactants apart. It's negative where the step releases energy. The surface after was relaxed from this path's end, and may not be in its lowest form.", "eV": {"r²SCAN+rVV10": 0.14, "HSE06-D3(BJ)": 0.04, "rev-vdW-DF2": 0.19, "RPBE": 0.5, "ωB97M-V on a cluster": 0.06}, "agreement": "The slab's 3 methods with dispersion agree on the sign, and span 0.15 eV, or 107% of r²SCAN+rVV10's value. RPBE, without dispersion, has the same sign as r²SCAN+rVV10.", "zero_point_term_to_add_eV": {"r²SCAN+rVV10": -0.1}}, {"quantity": "reaction energy to the lowest product found", "definition": "The same equation's energy, to the lowest product of a separate search over sites and conformers, which a learned potential proposed and DFT relaxed. No path to that product was calculated. This case's series take this value. Its route or site, before it relaxed: at an OH bonded to one Si, with that group's own hydrogen. In it O92 is bonded to Si71 and W102; W102 is bonded to F106, O92, F105, F103, F108 and F107.", "eV": {"r²SCAN+rVV10": -0.22, "HSE06-D3(BJ)": -0.41, "rev-vdW-DF2": -0.19, "RPBE": 0.22}, "agreement": "The slab's 3 methods with dispersion agree on the sign, and span 0.22 eV, or 100% of r²SCAN+rVV10's value. RPBE, without dispersion, has the opposite sign to r²SCAN+rVV10."}, {"quantity": "reaction energy before anything leaves", "definition": "The energy of the path's end less that of the reactants apart.", "eV": {"r²SCAN+rVV10": -0.4, "HSE06-D3(BJ)": -0.41, "rev-vdW-DF2": -0.28, "RPBE": 0.26, "ωB97M-V on a cluster": -0.4}, "agreement": "The slab's 3 methods with dispersion agree on the sign, and span 0.13 eV, or 32% of r²SCAN+rVV10's value. RPBE, without dispersion, has the opposite sign to r²SCAN+rVV10.", "zero_point_term_to_add_eV": {"r²SCAN+rVV10": -0.03}}, {"quantity": "desorption energy of what leaves", "definition": "The energy of the products apart less that of the path's end. It includes the surface's relaxation afterwards, and no barrier to it was searched for.", "eV": {"r²SCAN+rVV10": 0.54, "HSE06-D3(BJ)": 0.46, "rev-vdW-DF2": 0.47, "RPBE": 0.24, "ωB97M-V on a cluster": 0.47}, "agreement": "The slab's 3 methods with dispersion agree on the sign, and span 0.08 eV, or 15% of r²SCAN+rVV10's value. RPBE, without dispersion, has the same sign as r²SCAN+rVV10.", "zero_point_term_to_add_eV": {"r²SCAN+rVV10": -0.07}}], "rate_constants": {"about": "log₁₀ of rates in s⁻¹ over one saddle at one site, by harmonic transition-state theory. Each takes its method's energies, and r²SCAN+rVV10's quantum vibrations of the atoms that the zero-point terms cover, with those under 50 cm⁻¹ raised to that. The spread is that of the methods with dispersion. It isn't the whole error, since tunnelling, other paths, anharmonic motion and the other atoms' entropy are left out. None is given where a barrier is too low for the theory, or from a molecule that the method binds by under 3kT. They haven't been checked against measurements, and aren't rates of growth or etching.", "tables": [{"of": "From the gas over saddle 2. It's for a free site and an ideal gas at 1 Torr, and holds while adsorbed molecules mostly desorb again. None is given where they would mostly fill the site. In HSE06-D3(BJ), RPBE and ωB97M-V on a cluster another saddle or minimum gives a larger rise, so there the step is probably slower. The products lie above this saddle, so the whole step can be far slower.", "rates": [{"celsius": 100, "log10_per_second": {"r²SCAN+rVV10": 0.9, "HSE06-D3(BJ)": -0.4, "rev-vdW-DF2": -1.8, "RPBE": -11.7, "ωB97M-V on a cluster": 0.0}, "spread_in_decades": 2.7}, {"celsius": 200, "log10_per_second": {"r²SCAN+rVV10": 0.9, "HSE06-D3(BJ)": -0.1, "rev-vdW-DF2": -1.2, "RPBE": -9.0, "ωB97M-V on a cluster": 0.2}, "spread_in_decades": 2.1}, {"celsius": 300, "log10_per_second": {"r²SCAN+rVV10": 1.0, "HSE06-D3(BJ)": 0.1, "rev-vdW-DF2": -0.8, "RPBE": -7.2, "ωB97M-V on a cluster": 0.4}, "spread_in_decades": 1.8}, {"celsius": 400, "log10_per_second": {"r²SCAN+rVV10": 1.0, "HSE06-D3(BJ)": 0.3, "rev-vdW-DF2": -0.4, "RPBE": -5.9, "ωB97M-V on a cluster": 0.5}, "spread_in_decades": 1.4}]}, {"of": "From the adsorbed complex over saddle 2. The molecule can desorb instead, so this doesn't rank gases by how readily they react. In HSE06-D3(BJ), RPBE and ωB97M-V on a cluster another saddle or minimum gives a larger rise, so there the step is probably slower. The products lie above this saddle, so the whole step can be far slower.", "rates": [{"celsius": 100, "log10_per_second": {"r²SCAN+rVV10": 4.6, "HSE06-D3(BJ)": 2.2, "rev-vdW-DF2": 3.3, "RPBE": null, "ωB97M-V on a cluster": 2.9}, "spread_in_decades": 2.4}, {"celsius": 200, "log10_per_second": {"r²SCAN+rVV10": 6.1, "HSE06-D3(BJ)": 4.2, "rev-vdW-DF2": 5.1, "RPBE": null, "ωB97M-V on a cluster": 4.7}, "spread_in_decades": 1.9}, {"celsius": 300, "log10_per_second": {"r²SCAN+rVV10": 7.0, "HSE06-D3(BJ)": 5.4, "rev-vdW-DF2": 6.2, "RPBE": null, "ωB97M-V on a cluster": 5.9}, "spread_in_decades": 1.6}, {"celsius": 400, "log10_per_second": {"r²SCAN+rVV10": 7.7, "HSE06-D3(BJ)": 6.3, "rev-vdW-DF2": 7.0, "RPBE": null, "ωB97M-V on a cluster": 6.7}, "spread_in_decades": 1.4}]}, {"of": "Backwards from the path's end over saddle 2. The molecule can desorb instead, so this doesn't rank gases by how readily they react. In HSE06-D3(BJ), RPBE and ωB97M-V on a cluster another saddle or minimum gives a larger rise, so there the step is probably slower.", "rates": [{"celsius": 100, "log10_per_second": {"r²SCAN+rVV10": 6.6, "HSE06-D3(BJ)": 5.1, "rev-vdW-DF2": 5.5, "RPBE": 2.9, "ωB97M-V on a cluster": 5.6}, "spread_in_decades": 1.5}, {"celsius": 200, "log10_per_second": {"r²SCAN+rVV10": 7.7, "HSE06-D3(BJ)": 6.4, "rev-vdW-DF2": 6.8, "RPBE": 4.7, "ωB97M-V on a cluster": 6.9}, "spread_in_decades": 1.3}, {"celsius": 300, "log10_per_second": {"r²SCAN+rVV10": 8.3, "HSE06-D3(BJ)": 7.3, "rev-vdW-DF2": 7.6, "RPBE": 5.9, "ωB97M-V on a cluster": 7.7}, "spread_in_decades": 1.0}, {"celsius": 400, "log10_per_second": {"r²SCAN+rVV10": 8.8, "HSE06-D3(BJ)": 7.9, "rev-vdW-DF2": 8.2, "RPBE": null, "ωB97M-V on a cluster": 8.2}, "spread_in_decades": 0.9}]}]}, "notes": ["Where two minima follow each other on the path, the saddle between them wasn't located. They can differ in conformation or in bonding.", "HSE06-D3(BJ)'s exact exchange is on VASP's coarser grid (PRECFOCK = Fast). "], "states": {"about": "All of these are r²SCAN+rVV10's, unless a key names another method. An atom's number is its place in the cell, and a bonded neighbour is any atom within about 1.3 times the sum of the covalent radii, which at a saddle can be a mere contact. Energies count from the surface before the step, with any arriving gas far away. An imaginary wavenumber is from DFT's curvature along a direction that the optimiser's model gave, so its size is roughly a lower limit. Stiff vibrations are the harmonic ones above 1300 cm⁻¹, of the atoms around the reacting bonds alone. A slab's gap and edges are those of the whole thin slab at its k-points, surface states and underside included, so they aren't the material's own. Where a molecule has no bound empty level, its LUMO is a state of its box. The dipole is the whole cell's, and is positive where its positive end is on top. Bader's charges are from VASP's smooth valence density, in basins that critic2 found, and in tests lay up to 0.23 e from those of our DFT code (about 6% of Si's, and 10% of H's). ", "in_order": [{"state": "the surface before the step", "is": "a minimum", "lengths_Å": {"O96–H97": 0.97, "H99–O96": 1.68, "O98–H99": 0.98}, "stiff_vibrations_per_cm": [3447, 3608], "bonded_neighbours_Å": {"O96": "H97 0.97, Si72 1.63", "H97": "O96 0.97", "O98": "H99 0.98, Si74 1.59", "H99": "O98 0.98"}, "bader_charges_e": {"O96": -1.48, "H97": 0.69, "O98": -1.51, "H99": 0.71}, "gap_eV": {"r²SCAN+rVV10": 6.2, "HSE06-D3(BJ)": 7.32}, "band_edges_from_the_vacuum_eV": {"r²SCAN+rVV10": {"highest_filled": -8.14, "lowest_empty": -1.94}, "HSE06-D3(BJ)": {"highest_filled": -9.09, "lowest_empty": -1.78}}, "dipole_e_Å": -0.5}, {"state": "the arriving gas", "is": "a molecule of WF₆", "lengths_Å": {"W102–F104": 1.84}, "bonded_neighbours_Å": {"W102": "F103 1.84, F104 1.84, F107 1.84, F106 1.84, F105 1.84, F108 1.84", "F104": "W102 1.84"}, "bader_charges_e": {"W102": 3.44, "F104": -0.57}, "homo_lumo_gap_eV": {"r²SCAN+rVV10": 5.91, "HSE06-D3(BJ)": 7.31}}, {"state": "the adsorbed complex", "is": "a minimum off the path, the lowest that was found with the gas whole, which may lie at another site", "energy_eV": -0.57, "lengths_Å": {"W102–F104": 1.84, "F106–H99": 1.99, "F107–Si41": 3.26}, "stiff_vibrations_per_cm": [3436, 3760], "bonded_neighbours_Å": {"Si41": "O40 1.62, O29 1.62, O53 1.64, O56 1.64", "H99": "O98 0.97", "W102": "F107 1.83, F105 1.84, F108 1.84, F103 1.84, F104 1.84, F106 1.87", "F104": "W102 1.84", "F106": "W102 1.87", "F107": "W102 1.83"}, "bader_charges_e": {"Si41": 3.25, "H99": 0.69, "W102": 3.44, "F104": -0.57, "F106": -0.61, "F107": -0.57, "sum over the atoms from the gas": -0.03}, "gap_eV": {"r²SCAN+rVV10": 2.55, "HSE06-D3(BJ)": 3.75}, "dipole_e_Å": -0.47}, {"state": "the path's start", "is": "a minimum", "energy_eV": -0.32, "lengths_Å": {"H97–F104": 1.97, "W102–O98": 2.25, "O96–H97": 0.97, "H99–O96": 1.5, "W102–F104": 1.89, "O98–H99": 1.02}}, {"state": "saddle 1", "is": "a saddle", "energy_eV": -0.04, "lengths_Å": {"H97–F104": 1.39, "W102–O98": 2.03, "O96–H97": 1.04, "H99–O96": 1.05, "W102–F104": 2.03, "O98–H99": 1.45}, "angles_deg": {"O96–H97–F104": 155, "W102–F104–H97": 114, "F104–W102–O98": 79, "H99–O98–W102": 114}, "stiff_vibrations_per_cm": [1607, 2361, 2698], "bonded_neighbours_Å": {"O96": "H97 1.04, H99 1.05, Si72 1.67", "H97": "O96 1.04", "O98": "Si74 1.63, W102 2.03", "H99": "O96 1.05", "W102": "F103 1.84, F105 1.85, F107 1.85, F106 1.87, F108 1.90, F104 2.03, O98 2.03", "F104": "W102 2.03"}, "bader_charges_e": {"O96": -1.48, "H97": 0.72, "O98": -1.41, "H99": 0.72, "W102": 3.4, "F104": -0.69}, "gap_eV": {"r²SCAN+rVV10": 3.84, "HSE06-D3(BJ)": 5.06}, "dipole_e_Å": -0.94}, {"state": "intermediate 1", "is": "a minimum", "energy_eV": -0.09, "lengths_Å": {"H97–F104": 1.09, "W102–O98": 1.93, "O96–H97": 1.25, "H99–O96": 0.97, "W102–F104": 2.21, "O98–H99": 1.92}}, {"state": "saddle 2", "is": "a saddle", "energy_eV": -0.03, "lengths_Å": {"H97–F104": 1.0, "W102–O98": 1.89, "O96–H97": 1.42, "H99–O96": 0.96, "W102–F104": 2.65, "O98–H99": 2.05}, "angles_deg": {"O96–H97–F104": 172, "W102–F104–H97": 96, "F104–W102–O98": 79, "H99–O98–W102": 116}, "stiff_vibrations_per_cm": [2623, 3756], "bonded_neighbours_Å": {"O96": "H99 0.96, Si72 1.64", "H97": "F104 1.00", "O98": "Si74 1.64, W102 1.89", "H99": "O96 0.96", "W102": "F103 1.84, F105 1.84, F107 1.85, F106 1.86, F108 1.88, O98 1.89", "F104": "H97 1.00"}, "bader_charges_e": {"O96": -1.46, "H97": 0.75, "O98": -1.33, "H99": 0.69, "W102": 3.38, "F104": -0.79}, "gap_eV": {"r²SCAN+rVV10": 3.44, "HSE06-D3(BJ)": 4.64}, "dipole_e_Å": -0.89}, {"state": "intermediate 2", "is": "a minimum", "energy_eV": -0.35, "lengths_Å": {"H97–F104": 0.96, "W102–O98": 1.88, "O96–H97": 1.59, "H99–O96": 0.96, "W102–F104": 3.77, "O98–H99": 2.02}}, {"state": "the path's end", "is": "a minimum", "energy_eV": -0.4, "lengths_Å": {"H97–F104": 0.96, "W102–O98": 1.88, "O96–H97": 2.47, "H99–O96": 0.96, "W102–F104": 3.61, "O98–H99": 1.89}, "stiff_vibrations_per_cm": [3335, 3773], "bonded_neighbours_Å": {"O96": "H99 0.96, Si72 1.60", "H97": "F104 0.96", "O98": "Si74 1.64, W102 1.88", "H99": "O96 0.96", "W102": "F107 1.84, F108 1.84, F103 1.85, F105 1.85, F106 1.85, O98 1.88", "F104": "H97 0.96"}, "bader_charges_e": {"O96": -1.47, "H97": 0.8, "O98": -1.32, "H99": 0.67, "W102": 3.4, "F104": -0.83}, "gap_eV": {"r²SCAN+rVV10": 3.38, "HSE06-D3(BJ)": 4.56}, "dipole_e_Å": -0.78}, {"state": "the surface after the step", "is": "a minimum", "lengths_Å": {"W102–O98": 1.87, "H99–O96": 0.96, "O98–H99": 1.94}, "stiff_vibrations_per_cm": [3771], "bonded_neighbours_Å": {"O96": "H99 0.96, Si72 1.62", "O98": "Si74 1.65, W102 1.87", "H99": "O96 0.96", "W102": "F105 1.84, F107 1.84, F103 1.84, F106 1.85, F108 1.87, O98 1.87"}, "bader_charges_e": {"O96": -1.48, "O98": -1.31, "H99": 0.68, "W102": 3.4}, "gap_eV": {"r²SCAN+rVV10": 3.0, "HSE06-D3(BJ)": 4.19}, "band_edges_from_the_vacuum_eV": {"r²SCAN+rVV10": {"highest_filled": -8.42, "lowest_empty": -5.43}, "HSE06-D3(BJ)": {"highest_filled": -9.37, "lowest_empty": -5.18}}, "dipole_e_Å": -0.74}, {"state": "the leaving gas", "is": "a molecule of HF", "lengths_Å": {"H97–F104": 0.92}, "stiff_vibrations_per_cm": [4047], "bonded_neighbours_Å": {"H97": "F104 0.92", "F104": "H97 0.92"}, "bader_charges_e": {"H97": 0.76, "F104": -0.76}, "homo_lumo_gap_eV": {"r²SCAN+rVV10": 9.72, "HSE06-D3(BJ)": 10.72}}]}, "structures": {"about": "Positions in Å of the reacting groups and the atoms that hold them, with the vacuum along +z. The slab is periodic in its plane, so two bonded atoms may be printed a cell apart. The minima and saddles are r²SCAN+rVV10's.", "the path's start": "Si72 8.17 6.55 14.74; Si74 7.45 1.81 14.80; O96 7.91 5.25 15.70; H97 7.74 5.48 16.62; O98 7.53 2.80 16.10; H99 7.67 3.78 15.87; W102 7.91 2.34 18.28; F103 8.92 2.87 19.73; F104 7.81 4.21 18.13; F105 7.40 1.17 19.62; F106 7.94 0.71 17.37; F107 6.08 2.54 18.16; F108 9.63 2.44 17.49", "saddle 1": "Si72 8.19 6.59 14.71; Si74 7.46 1.84 14.83; O96 7.99 5.24 15.67; H97 8.49 5.10 16.57; O98 7.52 2.90 16.06; H99 7.62 4.27 15.58; W102 7.90 2.69 18.05; F103 8.82 2.98 19.62; F104 8.99 4.35 17.64; F105 6.66 2.08 19.28; F106 7.54 0.94 17.51; F107 6.68 4.08 18.03; F108 9.62 2.05 17.53", "saddle 2": "Si72 8.20 6.49 14.71; Si74 7.43 1.76 14.83; O96 8.10 5.12 15.59; H97 8.87 4.74 16.72; O98 7.35 2.63 16.22; H99 7.30 4.57 15.57; W102 7.71 2.39 18.05; F103 8.50 2.67 19.69; F104 9.41 4.34 17.46; F105 6.13 2.04 18.93; F106 7.48 0.57 17.79; F107 7.03 4.11 18.15; F108 9.46 1.87 17.61", "the path's end": "Si72 8.24 6.35 14.70; Si74 7.42 1.77 14.82; O96 8.46 4.98 15.51; H97 10.58 3.98 16.29; O98 7.27 2.62 16.22; H99 7.73 4.39 15.73; W102 7.09 2.43 18.07; F103 6.91 2.17 19.89; F104 10.33 3.12 16.64; F105 5.55 3.45 18.07; F106 6.08 0.91 17.82; F107 8.07 3.96 18.39; F108 8.62 1.39 18.13"}, "run_times": ["search for the step's paths with the learned potential PET-MAD and D3(BJ) (108 atoms): 4,945 s on 16 vCPUs (Intel Xeon).", "first guesses at the step's saddles with the learned potential PET-MAD and D3(BJ) (108 atoms): 527 s on 16 vCPUs (AMD EPYC).", "searches for saddles and their ends with a learned potential, and not DFT, 3 runs (108 atoms): 37 to 215 s each on one shared H100.", "relaxations with a learned potential, and not DFT, 2 runs (106 to 108 atoms): 22 to 27 s each on one shared H100.", "checks of the proposed structures with the learned potential PET-MAD and D3(BJ), 2 runs (108 atoms): 89 to 763 s each on 8 vCPUs (AMD EPYC).", "search for the lowest product with the learned potential PET-MAD and D3(BJ) (108 atoms): 455 s on 16 vCPUs (AMD EPYC).", "single points of a molecule or a capped cluster in HSE06-D3(BJ), ωB97M-V, r²SCAN+rVV10, in a triple-zeta basis, in PySCF, 3 runs (2 to 12 atoms): 6 to 89 s each on 8 vCPUs (AMD EPYC).", "single points of a molecule or a capped cluster in HSE06-D3(BJ), ωB97M-V, r²SCAN+rVV10, in a triple-zeta basis, in PySCF, 5 runs (17 to 19 atoms): 156 to 285 s each on 16 vCPUs (AMD EPYC, Intel Xeon)."]}